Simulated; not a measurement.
{"series": "On surfaces of ZrF₄, a metal atom takes 4 Cl in exchange for the surface's halide", "what_changes": "the face or the site", "about": "These values are gathered from the members' own records, and the series may have further members that aren't given here. A pair of members is compared in the methods that have both. The methods disagree on it if two put it in opposite orders, each by more than any stated margin, and it's otherwise too close to tell if one is within that margin. Signs are counted likewise. A percentage is null where the mean size is within the margin. Agreement between methods doesn't show that they're right.", "quantities": [{"quantity": "the energy to take up the last ligand from its acid, in eV", "methods_and_checks": ["A model of a step in thermal atomic layer etching. Materials and reagents are varied systematically, so this pair needn't be a known or workable etch. Each value is the energy of its equation's right side less the left, so a large positive one is a very unfavourable step. What isn't in square brackets is a gas. Each gas is the one written molecule, though some would condense or form dimers, as those of Al and Ga do strongly. Plane-wave PAW DFT, with no zero-point terms. Learned potentials proposed the structures, r²SCAN+rVV10 converged them, and any other method is a single point on those. RPBE has no dispersion term, so can put a state that dispersion binds, as it does a large adsorbed molecule, far too high. This sort missed our check against the temperatures at which chlorosilanes and TiCl₄ begin to etch fluoride powders, which tests only an order. Over 17 cases, the energy of an atom's whole removal from one flat face in r²SCAN+rVV10 put 28 of 38 like pairs (74%) in the measured order, where the mark was 75% and chance gives 50%. Those cases rest on seven slabs, and no other ligand or sort of surface was tested. With two or more ligands on the atom, one search alone can miss a far lower form. "], "members": [{"member": "amorphous ZrF₄", "note": "[Zr with 3 Cl] + HCl → [Zr with 4 Cl] + HF. With 4 Cl, the Zr atom has moved 3.0 Å from its site, and is already partly removed. By a learned potential, the surface with 4 Cl on its Zr atom and 4 F fewer is metastable by about 0.3 eV. Its own record lists a doubt.", "r²SCAN+rVV10": 0.73, "HSE06-D3(BJ)": 0.38, "rev-vdW-DF2": 0.39, "ωB97M-V": 0.8}, {"member": "β-ZrF₄(-111)", "note": "[Zr with 3 Cl] + HCl → [Zr with 4 Cl] + HF. By a learned potential, the surface with 4 Cl on its Zr atom and 4 F fewer is metastable by about 0.4 eV.", "r²SCAN+rVV10": 0.75, "HSE06-D3(BJ)": 0.71, "rev-vdW-DF2": 0.82, "RPBE": 1.26, "ωB97M-V": 0.71}, {"member": "β-ZrF₄(100)", "note": "[Zr with 3 Cl] + HCl → [Zr with 4 Cl] + HF. By a learned potential, the surface with 4 Cl on its Zr atom and 4 F fewer is metastable by about 0.6 eV.", "r²SCAN+rVV10": 0.81, "HSE06-D3(BJ)": 0.68, "rev-vdW-DF2": 0.76, "RPBE": 0.91, "ωB97M-V": 0.82}, {"member": "β-ZrF₄(100) with one added ZrF₄ unit", "note": "[Zr with 3 Cl] + HCl → [Zr with 4 Cl] + HF. It starts from a rebuilt surface, 0.06 eV below the prepared one in r²SCAN+rVV10, in which the Zr atom has 6 F as neighbours. HSE06-D3(BJ), rev-vdW-DF2 and above all RPBE put the prepared surface below the rebuilt one, which shifts their values wherever only one side is rebuilt. With 4 Cl, the Zr atom has moved 2.0 Å from its place in the rebuilt surface. With 4 Cl, a ligand is mainly bonded to a neighbouring Zr atom.", "r²SCAN+rVV10": 0.42}]}, {"quantity": "the energy for the atom to leave with its ligands, in eV", "methods_and_checks": ["A model of a step in thermal atomic layer etching. Materials and reagents are varied systematically, so this pair needn't be a known or workable etch. Each value is the energy of its equation's right side less the left, so a large positive one is a very unfavourable step. What isn't in square brackets is a gas. Each gas is the one written molecule, though some would condense or form dimers, as those of Al and Ga do strongly. Plane-wave PAW DFT, with no zero-point terms. Learned potentials proposed the structures, r²SCAN+rVV10 converged them, and any other method is a single point on those. RPBE has no dispersion term, so can put a state that dispersion binds, as it does a large adsorbed molecule, far too high. This sort missed our check against the temperatures at which chlorosilanes and TiCl₄ begin to etch fluoride powders, which tests only an order. Over 17 cases, the energy of an atom's whole removal from one flat face in r²SCAN+rVV10 put 28 of 38 like pairs (74%) in the measured order, where the mark was 75% and chance gives 50%. Those cases rest on seven slabs, and no other ligand or sort of surface was tested. With two or more ligands on the atom, one search alone can miss a far lower form. "], "members": [{"member": "amorphous ZrF₄", "note": "[Zr with 4 Cl] → [vacancy] + ZrCl₄. With 4 Cl, the Zr atom has moved 3.0 Å from its site, and is already partly removed. By a learned potential, the surface with 4 Cl on its Zr atom and 4 F fewer is metastable by about 0.3 eV. Its own record lists a doubt.", "r²SCAN+rVV10": 1.61, "HSE06-D3(BJ)": 1.64, "rev-vdW-DF2": 1.27, "RPBE": 0.08, "ωB97M-V": 1.6}, {"member": "β-ZrF₄(-111)", "note": "[Zr with 4 Cl] → [vacancy] + ZrCl₄. By a learned potential, the surface with 4 Cl on its Zr atom and 4 F fewer is metastable by about 0.4 eV.", "r²SCAN+rVV10": 1.53, "HSE06-D3(BJ)": 1.35, "rev-vdW-DF2": 0.81, "RPBE": -1.48, "ωB97M-V": 1.61}, {"member": "β-ZrF₄(100)", "note": "[Zr with 4 Cl] → [vacancy] + ZrCl₄. By a learned potential, the surface with 4 Cl on its Zr atom and 4 F fewer is metastable by about 0.6 eV.", "r²SCAN+rVV10": 2.24, "HSE06-D3(BJ)": 2.06, "rev-vdW-DF2": 1.45, "RPBE": -1.08, "ωB97M-V": 2.36}, {"member": "β-ZrF₄(100) with one added ZrF₄ unit", "note": "[Zr with 4 Cl] → [vacancy] + ZrCl₄. It starts from a rebuilt surface, 0.06 eV below the prepared one in r²SCAN+rVV10, in which the Zr atom has 6 F as neighbours. HSE06-D3(BJ), rev-vdW-DF2 and above all RPBE put the prepared surface below the rebuilt one, which shifts their values wherever only one side is rebuilt. With 4 Cl, the Zr atom has moved 2.0 Å from its place in the rebuilt surface. With 4 Cl, a ligand is mainly bonded to a neighbouring Zr atom.", "r²SCAN+rVV10": 1.55, "HSE06-D3(BJ)": 1.33, "rev-vdW-DF2": 1.02, "ωB97M-V": 1.63}]}, {"quantity": "the energy of the whole removal from this site, in eV", "methods_and_checks": ["A model of a step in thermal atomic layer etching. Materials and reagents are varied systematically, so this pair needn't be a known or workable etch. Each value is the energy of its equation's right side less the left, so a large positive one is a very unfavourable step. What isn't in square brackets is a gas. Each gas is the one written molecule, though some would condense or form dimers, as those of Al and Ga do strongly. Plane-wave PAW DFT, with no zero-point terms. Learned potentials proposed the structures, r²SCAN+rVV10 converged them, and any other method is a single point on those. RPBE has no dispersion term, so can put a state that dispersion binds, as it does a large adsorbed molecule, far too high. This sort missed our check against the temperatures at which chlorosilanes and TiCl₄ begin to etch fluoride powders, which tests only an order. Over 17 cases, the energy of an atom's whole removal from one flat face in r²SCAN+rVV10 put 28 of 38 like pairs (74%) in the measured order, where the mark was 75% and chance gives 50%. Those cases rest on seven slabs, and no other ligand or sort of surface was tested. With two or more ligands on the atom, one search alone can miss a far lower form. "], "members": [{"member": "amorphous ZrF₄", "note": "[surface] + 4 HCl → [vacancy] + ZrCl₄ + 4 HF. Its own record lists a doubt.", "r²SCAN+rVV10": 3.76, "HSE06-D3(BJ)": 3.29, "rev-vdW-DF2": 3.28, "ωB97M-V": 3.85}, {"member": "β-ZrF₄(-111)", "note": "[surface] + 4 HCl → [vacancy] + ZrCl₄ + 4 HF.", "r²SCAN+rVV10": 3.53, "HSE06-D3(BJ)": 2.97, "rev-vdW-DF2": 2.91, "RPBE": 1.49, "ωB97M-V": 3.62}, {"member": "β-ZrF₄(100)", "note": "[surface] + 4 HCl → [vacancy] + ZrCl₄ + 4 HF.", "r²SCAN+rVV10": 4.24, "HSE06-D3(BJ)": 3.66, "rev-vdW-DF2": 3.45, "RPBE": 1.62, "ωB97M-V": 4.37}, {"member": "β-ZrF₄(100) with one added ZrF₄ unit", "note": "[surface] + 4 HCl → [vacancy] + ZrCl₄ + 4 HF. It starts from a rebuilt surface, 0.06 eV below the prepared one in r²SCAN+rVV10, in which the Zr atom has 6 F as neighbours. HSE06-D3(BJ), rev-vdW-DF2 and above all RPBE put the prepared surface below the rebuilt one, which shifts their values wherever only one side is rebuilt.", "r²SCAN+rVV10": 2.89, "HSE06-D3(BJ)": 2.09, "rev-vdW-DF2": 2.1, "RPBE": 0.1, "ωB97M-V": 2.99}]}, {"quantity": "the energy to take up the last ligand from another reagent, in eV", "methods_and_checks": ["A model of a step in thermal atomic layer etching. Materials and reagents are varied systematically, so this pair needn't be a known or workable etch. Each value is the energy of its equation's right side less the left, so a large positive one is a very unfavourable step. What isn't in square brackets is a gas. Each gas is the one written molecule, though some would condense or form dimers, as those of Al and Ga do strongly. Plane-wave PAW DFT, with no zero-point terms. Learned potentials proposed the structures, r²SCAN+rVV10 converged them, and any other method is a single point on those. RPBE has no dispersion term, so can put a state that dispersion binds, as it does a large adsorbed molecule, far too high. This sort missed our check against the temperatures at which chlorosilanes and TiCl₄ begin to etch fluoride powders, which tests only an order. Over 17 cases, the energy of an atom's whole removal from one flat face in r²SCAN+rVV10 put 28 of 38 like pairs (74%) in the measured order, where the mark was 75% and chance gives 50%. Those cases rest on seven slabs, and no other ligand or sort of surface was tested. With two or more ligands on the atom, one search alone can miss a far lower form. "], "members": [{"member": "amorphous ZrF₄", "note": "[Zr with 3 Cl] + SiCl₄ → [Zr with 4 Cl] + SiFCl₃. With 4 Cl, the Zr atom has moved 3.0 Å from its site, and is already partly removed. By a learned potential, the surface with 4 Cl on its Zr atom and 4 F fewer is metastable by about 0.3 eV. Its own record lists a doubt.", "r²SCAN+rVV10": 0.19, "HSE06-D3(BJ)": -0.05, "rev-vdW-DF2": -0.09, "ωB97M-V": 0.28}, {"member": "β-ZrF₄(-111)", "note": "[Zr with 3 Cl] + SiCl₄ → [Zr with 4 Cl] + SiFCl₃. By a learned potential, the surface with 4 Cl on its Zr atom and 4 F fewer is metastable by about 0.4 eV.", "r²SCAN+rVV10": 0.21, "HSE06-D3(BJ)": 0.28, "rev-vdW-DF2": 0.34, "RPBE": 0.8, "ωB97M-V": 0.19}, {"member": "β-ZrF₄(100)", "note": "[Zr with 3 Cl] + SiCl₄ → [Zr with 4 Cl] + SiFCl₃. By a learned potential, the surface with 4 Cl on its Zr atom and 4 F fewer is metastable by about 0.6 eV.", "r²SCAN+rVV10": 0.26, "HSE06-D3(BJ)": 0.24, "rev-vdW-DF2": 0.28, "RPBE": 0.45, "ωB97M-V": 0.3}, {"member": "β-ZrF₄(100) with one added ZrF₄ unit", "note": "[Zr with 3 Cl] + SiCl₄ → [Zr with 4 Cl] + SiFCl₃. It starts from a rebuilt surface, 0.06 eV below the prepared one in r²SCAN+rVV10, in which the Zr atom has 6 F as neighbours. HSE06-D3(BJ), rev-vdW-DF2 and above all RPBE put the prepared surface below the rebuilt one, which shifts their values wherever only one side is rebuilt. With 4 Cl, the Zr atom has moved 2.0 Å from its place in the rebuilt surface. With 4 Cl, a ligand is mainly bonded to a neighbouring Zr atom.", "r²SCAN+rVV10": -0.12, "rev-vdW-DF2": -0.12, "RPBE": -0.05, "ωB97M-V": -0.12}]}, {"quantity": "the energy of the whole removal from this site by that reagent, in eV", "methods_and_checks": ["A model of a step in thermal atomic layer etching. Materials and reagents are varied systematically, so this pair needn't be a known or workable etch. Each value is the energy of its equation's right side less the left, so a large positive one is a very unfavourable step. What isn't in square brackets is a gas. Each gas is the one written molecule, though some would condense or form dimers, as those of Al and Ga do strongly. Plane-wave PAW DFT, with no zero-point terms. Learned potentials proposed the structures, r²SCAN+rVV10 converged them, and any other method is a single point on those. RPBE has no dispersion term, so can put a state that dispersion binds, as it does a large adsorbed molecule, far too high. This sort missed our check against the temperatures at which chlorosilanes and TiCl₄ begin to etch fluoride powders, which tests only an order. Over 17 cases, the energy of an atom's whole removal from one flat face in r²SCAN+rVV10 put 28 of 38 like pairs (74%) in the measured order, where the mark was 75% and chance gives 50%. Those cases rest on seven slabs, and no other ligand or sort of surface was tested. With two or more ligands on the atom, one search alone can miss a far lower form. "], "members": [{"member": "amorphous ZrF₄", "note": "[surface] + 4 SiCl₄ → [vacancy] + ZrCl₄ + 4 SiFCl₃. Its own record lists a doubt.", "r²SCAN+rVV10": 1.59, "HSE06-D3(BJ)": 1.55, "rev-vdW-DF2": 1.36, "ωB97M-V": 1.76}, {"member": "β-ZrF₄(-111)", "note": "[surface] + 4 SiCl₄ → [vacancy] + ZrCl₄ + 4 SiFCl₃.", "r²SCAN+rVV10": 1.36, "HSE06-D3(BJ)": 1.24, "rev-vdW-DF2": 0.99, "ωB97M-V": 1.53}, {"member": "β-ZrF₄(100)", "note": "[surface] + 4 SiCl₄ → [vacancy] + ZrCl₄ + 4 SiFCl₃.", "r²SCAN+rVV10": 2.06, "HSE06-D3(BJ)": 1.92, "rev-vdW-DF2": 1.53, "RPBE": -0.23, "ωB97M-V": 2.28}, {"member": "β-ZrF₄(100) with one added ZrF₄ unit", "note": "[surface] + 4 SiCl₄ → [vacancy] + ZrCl₄ + 4 SiFCl₃. It starts from a rebuilt surface, 0.06 eV below the prepared one in r²SCAN+rVV10, in which the Zr atom has 6 F as neighbours. HSE06-D3(BJ), rev-vdW-DF2 and above all RPBE put the prepared surface below the rebuilt one, which shifts their values wherever only one side is rebuilt.", "r²SCAN+rVV10": 0.71, "ωB97M-V": 0.91}]}]}